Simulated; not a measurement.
{"formula": "Y3Ag2Al7", "space_group": "R-3m", "property": "phonon-limited electrical resistivity", "method": {"name": "Harmonic phonons and their coupling to the electrons by linear response in r²SCAN, without spin–orbit coupling, and then the Boltzmann equation, whose result our own script scales to the converged plasma energy", "program": "dft", "known_error": "In our tests it gave 0.35 to 1.6 times the measured resistivities of 37 compounds, and typically 0.85 times."}, "notes": ["The mesh of phonons stands for a supercell 11 Å wide. The electrons' smearing of 0.4 eV, with which the phonons were calculated, can hide a weak charge-density wave. For the sums over the Fermi surface, the phonons and their coupling were interpolated onto a much denser mesh.", "The resistivity that is given without an axis is the inverse of the conductivity's mean over directions, the mean free path is a mean too, and the plasma energy a root mean square.", "In our tests on 20 superconductors, λ in r²SCAN was typically 1.5 times the value inferred from experiment."], "structure": {"cell": {"a": 5.536, "c": 26.249}, "sites": [["Y", "3a", 0, 0, 0], ["Y", "6c", 0, 0, 0.1423], ["Ag", "6c", 0, 0, 0.3356], ["Al", "3b", 0, 0, 0.5], ["Al", "18h", 0.1631, 0.8369, 0.2501]], "relaxed_in": "r²SCAN", "starting_structure": "a calculated one from the Materials Cloud three-dimensional crystals database, as copied in the data set Massive Atomic Diversity"}, "values": {"resistivity_300K_microohm_cm": 21, "resistivity_by_axis_300K_microohm_cm": {"a": 20, "c": 24}, "resistivity_rise_300K_percent_per_K": 0.38, "resistivity_77K_microohm_cm": 2.8, "resistivity_of_8nm_wire_along_best_of_three_axes_300K_microohm_cm": 40, "current_weighted_mean_free_path_300K_nm": 11, "drude_lifetime_300K_fs": 17, "electronic_thermal_conductivity_by_wiedemann_franz_300K_W_per_m_K": 35, "plasma_energy_eV": 3.6, "plasma_energy_by_axis_eV": {"a": 3.8, "c": 3.4}, "root_mean_square_fermi_speed_1e6_m_per_s": 0.53, "states_of_both_spins_at_fermi_level_per_eV_per_atom": 0.35, "electron_phonon_coupling_lambda": 0.24, "transport_electron_phonon_coupling": 0.26, "phonon_energy_below_which_half_of_the_transport_coupling_lies_meV": 19, "phonon_energy_below_which_half_of_the_resistivity_at_77K_lies_meV": 16}, "ground_state": {"method": "r²SCAN", "program": "dft", "energy_above_hull_meV_per_atom": 0, "magnetic_order": "none"}, "notes_on_the_results": {"notes": ["In μΩ cm, the resistivity is 1207 times the transport coupling, λ_tr, over the square of the plasma energy in eV, times 0.93 for how fully 300 K excites the phonons, and times 0.96 for the rest: the current favours the states that scatter least, and the bands change within kT of the Fermi level. The rise with temperature and the value at 77 K are by Ziman's formula, which at 77 K lay 10 to 80% above the full Boltzmann equation in our tests.", "The wire is a square one along a, the best of three directions at right angles, whose walls scatter every electron diffusely. Wires in other directions may differ: in our two tests on cubic metals, they gave up to 7% more in NiAl, and about twice as much in ReO₃.", "The mean free path isn't scaled to the converged plasma energy, and its convergence with the mesh for the Fermi surface wasn't checked. With an eighth of the points on the mesh for the Fermi surface, the resistivity comes out 2% lower, and changes by up to 2% along single directions, and the wire's differs by 1%. The full mesh's density of states is within 3% of the converged one. The phonons' own mesh wasn't refined."]}, "run_times": {"this_property": ["r²SCAN single point, 2 runs (12 atoms): 5 s (49 k-points) and 11 s (392 k-points) on 4 vCPUs (AMD EPYC).", "r²SCAN relaxation (12 atoms, 196 k-points, 2 steps): 8 s on 16 vCPUs (AMD EPYC).", "r²SCAN DFPT electron–phonon coupling with its ground state, Boltzmann resistivity and Eliashberg equations (12 atoms, 6×6×6 k-mesh, 2×2×2 q-mesh, 16×16×16 fine k- and q-mesh): 18 min on 60 vCPUs (Intel Xeon).", "Together these used 18 vCPU-hours."]}}